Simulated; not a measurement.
{"formula": "Fr2LiCmBr6", "space_group": "Fm-3m", "property": "electric field gradients and quadrupole couplings", "method": {"name": "r²SCAN+rVV10", "program": "dft", "known_error": "In our tests on 74 crystals, none a known magnet or with a U, 83 quadrupole couplings lay typically 10% from the measured ones, but small ones can be far off, and in four salts with nearly degenerate d orbitals Fe's Mössbauer splittings were mostly 1.6 to 3 times too large."}, "notes": ["The gradients are for atoms at rest. Vzz is the tensor's principal value of largest size. A coupling is the size of eQVzz/h, for the isotope's tabulated quadrupole moment Q (Stone, IAEA, INDC(NDS)-0833, 2021).", "Spin–orbit coupling is left out, which can move the gradients at and beside Cm. In our tests it moved some heavy elements' by next to nothing, and Bi's in Bi₂Se₃ by over half.", "The gradients are those of the magnetic state, whose order, uneven filling of the orbitals or slight distortion can give a site a gradient or an asymmetry that the structure's symmetry forbids. Where it makes a site's atoms differ, the largest is given. An NQR line leaves out the hyperfine field of that order, which would split it.", "The remaining notes are on the crystal's structure and ground state.", "Nearly all the compounds of Cm and Fr from which the hull is built are copies of like elements' compounds, so a missing competing phase is likelier than usual.", "The gap of a halide in r²SCAN+rVV10 is typically 25 to 35% too narrow, by our tests.", "With spin–orbit coupling a gap in r²SCAN+rVV10 is usually too narrow, so it needn't be nearer the real one than the gap without.", "r²SCAN+rVV10 can choose the wrong magnetic order, or give one to a crystal that really has none."], "caution": "The crystal's structure or ground state is in some doubt; see the notes after the results.", "structure": {"cell": {"a": 11.114}, "sites": [["Fr", "8c", 0.25, 0.25, 0.25], ["Li", "4a", 0, 0, 0], ["Cm", "4b", 0.5, 0.5, 0.5], ["Br", "24e", 0.2449, 0, 0]], "relaxed_in": "r²SCAN+rVV10", "starting_structure": "a guess, made by putting other elements into another crystal's structure, with its cell estimated from like compounds, by learned potentials and a fit to DFT's volumes"}, "values": {"sites": {"Fr": {"Vzz_1e21_V_per_m2": 0.0}, "Li": {"Vzz_1e21_V_per_m2": 0.0}, "Cm": {"Vzz_1e21_V_per_m2": 0.0}, "Br": {"Vzz_1e21_V_per_m2": 9.18, "asymmetry": 0.0, "Vzz_axis": "along ⟨100⟩ (along its bonds to Cm and Li)", "isotope": "79Br", "quadrupole_coupling_size_MHz": 68.5, "highest_NQR_line_MHz": 34.3}}}, "ground_state": {"method": "r²SCAN+rVV10", "program": "dft", "energy_above_hull_meV_per_atom": 0, "magnetic_order": "ferromagnetic", "kind_of_order_is_decided_in_this_method": false}, "notes_on_the_results": {"notes": ["Among the atoms of Br, Vzz lies along 3 different directions.", "By Löwdin's projections, Br's p orbital along the axis of Vzz holds 1.78 electrons, and the two across it 1.89 each on average. These counts move charge from anions to cations, so they compare only between sites with like neighbours, and to about 0.03 electron. In our tests an imbalance of under 0.2 electron followed the gradient poorly.", "The remaining notes are on the crystal's structure and ground state.", "The magnetic order is undecided, since the lowest states are too close to rank with confidence. The spins lie 7.9 Å or more apart and hardly couple, so they would be paramagnetic at all but the lowest temperatures.", "The gap depends on the order: in r²SCAN+rVV10 and on the same k-points, another state, with opposed spins and no net moment, has a gap that is 0.06 eV wider."]}, "run_times": {"this_property": ["r²SCAN+rVV10 single point with electric field gradients (10 atoms, 128 k-points, spin-polarised): 40 s on 4 vCPUs (Intel Xeon).", "r²SCAN+rVV10 single point (10 atoms, 128 k-points, spin-polarised): 39 s on 4 vCPUs (Intel Xeon).", "Together these used 5.3 vCPU-minutes."]}}